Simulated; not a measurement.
{"material": "amorphous In₆₂Ga₃₈ oxide", "family": "amorphous oxide semiconductors", "design": {"base": "In", "second": "Ga", "second_percent": 38, "third": null, "third_percent": 0, "fourth": null, "fourth_percent": 0}, "nominal_atomic_percent": {"Ga": 15.2, "In": 24.8, "O": 60.0}, "method": "The learned potential PET-MAD-S 1.6 cooled 6 melts of about 100 atoms (starting temperature 3100 to 3600 K) at 68 to 79 K/ps, with its pressure corrected to DFT's, to 45% of their starting temperature, and then to 300 K in a few ps. r²SCAN+rVV10 then relaxed each glass's atoms and volume at 0 K. Springs kept the hot anions from pairing. So fast a quench leaves more disorder than a real glass has, and the composition may really crystallise or unmix. VASP then calculated the cells in r²SCAN+rVV10 at one k-point, without spin. A cell counts as relaxed if no force is over 0.15 eV/Å. A learned potential proposes how the ions follow a strain or a field, and directions in which it slides are pinned. That can leave one cell's modulus a fifth too high. The moduli are Voigt's averages, an upper bound. Neighbours are counted within 1.32 times the cation's usual distance to its three nearest anions, and their means are over the cations. The mean bond length averages each kind of bond's median. The formation energy is from the elements' crystals and molecules, whose runs had their own cutoff and k-meshes, with no correction. The electrons' responses are plain r²SCAN's. ε∞ is from our DFT code, by perturbation theory on a 3×3×3 mesh, with the cells as VASP had relaxed them. The ions' part of κ is VASP's, with Born charges from a finite field at one k-point. The spectrum is VASP's, of independent electrons on a 3×3×3 mesh, with the empty bands raised by HSE06's shift. Tauc's line is fitted where α is 30,000 to 200,000 per cm, and no gap is given where it ends well below the cells' lowest transitions. The index is at 633 nm, from our DFT code's ε∞, with that spectrum's dispersion.", "check_against_measurements": {"summary": "Against measurements on dense films and bulk glasses of oxides and oxynitrides, this method's mean error, and its root-mean-square error in a change, were: density 1% low and 5% (45 cases); Young's modulus 18% low and 21% (29 cases); index 1% high and 3% (34 cases); dielectric constant κ 3% low and 37% (76 cases); Tauc gap 13% low and 23% (31 cases, and 1 with no value). Over amorphous materials of all sorts, they were 1% high and 2% for 50 bond lengths, and 1% high and 13% for 53 coordination numbers. No formation energy or thermal conductivity was compared. Those cases had ε∞ from VASP's finite field at one k-point, so the index and κ with our DFT code's ε∞ haven't been compared with measurements.", "properties": {"density": {"bar": "met", "least_change_taken_as_resolved": "12%"}, "Young's modulus": {"bar": "missed, with an error in a change of 21% (23% among films), against a bar of 11% and 64% for predicting no change", "least_change_taken_as_resolved": "26%"}, "refractive index": {"bar": "missed, with an error in a change of 4.1% among films, against a bar of 3.5% and 19% for predicting no change", "least_change_taken_as_resolved": "7%"}, "dielectric constant κ": {"bar": "missed, with an error in a change of 37% (45% among films), against a bar of 15% and 90% for predicting no change", "least_change_taken_as_resolved": "57%"}, "mean bond length": {"bar": "missed, with an error in a change of 2.7% among films, against a bar of 2% and 22% for predicting no change", "least_change_taken_as_resolved": "4%"}, "mean coordination number": {"bar": "missed, with an error in a change of 13% (15% among films), against a bar of 10% and 69% for predicting no change", "least_change_taken_as_resolved": "17%"}}}, "density_g_per_cm3": {"mean": 6.366, "standard_error": 0.038, "cells": 6}, "youngs_modulus_gpa": {"mean": 111.91, "standard_error": 3.09, "cells": 6}, "refractive_index": {"mean": 2.118, "standard_error": 0.007, "cells": 4}, "static_dielectric_constant": {"mean": 15.331, "standard_error": 0.511, "cells": 4}, "mean_coordination": {"mean": 5.242, "standard_error": 0.04, "cells": 6}, "mean_bond_length_angstrom": {"mean": 2.072, "standard_error": 0.004, "cells": 6}, "formation_energy_ev_per_atom": {"mean": -1.866, "standard_error": 0.005, "cells": 6}, "reuss_lower_bound_on_youngs_modulus_gpa": 102.622, "neighbours": {"Ga": {"O": {"number": 4.582, "median_distance_angstrom": 1.895}}, "In": {"O": {"number": 5.644, "median_distance_angstrom": 2.16}}, "O": {"Ga": {"number": 1.158, "median_distance_angstrom": 1.895}, "In": {"number": 2.336, "median_distance_angstrom": 2.16}}}, "notes_on_the_results": {"remarks": ["HSE06's highest filled and lowest empty levels at Γ, which may be a defect's, lie 2.54, 2.41, 2.43, 2.32 eV apart in the cells. It puts the six levels on each side of the gap 1.12 eV further apart, on average, than r²SCAN does.", "No Tauc gap is given, since the fitted line ends below the cells' lowest transitions.", "The cells' own indices are 2.105, 2.135, 2.110, 2.124, and those cells' mean density is 6.401 g/cm³."]}, "run_times": ["r²SCAN response to a field in our DFT code, 4 runs (100 atoms): 26 to 28 s each on one H100."]}